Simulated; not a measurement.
{"formula": "CaAu6Zn", "space_group": "P4/mmm", "property": "relaxed structure and formation energy", "method": {"name": "r²SCAN", "program": "dft", "known_error": "On alloys and other crystals with few anions or none in our tests, it missed measured formation enthalpies by 0.05 eV per atom and volumes by 1.5% on average. Its competing phases and elements may have used any of our builds. Put on one zero, their energies agreed within 0.13 meV per atom in nine of ten, but about one magnetic run in fifty ended in another state."}, "notes": ["A learned potential took the relaxation's first steps, and DFT finished it. No distortion of lower symmetry was looked for, except any that an order of spins or orbitals brings, so the crystal may be unstable against one.", "The values with spin–orbit coupling rest on a further run, with no atom moved. All the others leave it out.", "The hull is built from a list of measured and predicted phases of these elements, in the same method. Most of those were relaxed by a learned potential and then loosely by DFT, which in a few left the potential's cell as it was.", "In our tests the cohesive energies of 22 transition metals missed by 0.4 eV per atom on average, and a compound carries its elements' errors in proportion.", "The states at the Fermi level are averaged over about 0.1 eV.", "A label such as Au1 counts that element's sites, in the structure's order.", "The formation energy is relative to fcc Ca, fcc Au and hcp Zn.", "Our list of phases has no other structure of this formula, so none was compared."], "values": {"formation_energy_eV_per_atom": -0.339, "energy_above_hull_meV_per_atom": 63, "cohesive_energy_eV_per_atom": 3.35, "band_gap_eV": 0.0, "states_at_fermi_level_per_eV_per_atom": 0.33, "unenhanced_sommerfeld_coefficient_mJ_per_K2_per_mol_of_atoms": 0.79, "density_g_per_cm3": 13.3, "volume_Å3_per_atom": 20.09, "magnetic_order": "none", "formation_energy_with_spin_orbit_eV_per_atom": -0.345, "band_gap_with_spin_orbit_eV": 0.0, "states_at_fermi_level_with_spin_orbit_per_eV_per_atom": 0.34, "dimensions_of_bonding": 3, "is_polar": false, "nearest_neighbours_Å": {"Au–Zn": 2.64, "Au–Au": 2.65, "Ca–Au": 3.1}, "neighbours": {"Ca": "8 Au at 3.10 Å [distorted cube]", "Au1": "5 Au (1 at 2.65 and 4 at 2.85 Å) and 4 Ca at 3.10 Å", "Au2": "2 Zn at 2.64 Å and 6 Au (4 at 2.80 and 2 at 2.85 Å)", "Zn": "8 Au at 2.64 Å [distorted cube]"}, "shortest_distances_of_other_pairs_Å": {"Ca–Ca": 3.96, "Zn–Zn": 3.96}, "lowest_mixture_of_other_formulas": [{"formula": "CaAu6", "space_group": "C2/c", "share_of_atoms": 0.438, "formation_energy_eV_per_atom": -0.388, "structure_is_from": "OQMD"}, {"formula": "Ca2Au9Zn3", "space_group": "C2/c", "share_of_atoms": 0.438, "formation_energy_eV_per_atom": -0.488, "structure_is_from": "Alexandria"}, {"formula": "Au3Zn", "space_group": "Cmce", "share_of_atoms": 0.125, "formation_energy_eV_per_atom": -0.149, "structure_is_from": "the Materials Project"}], "energy_above_that_mixture_meV_per_atom": 63}, "structure": {"cell": {"a": 3.96, "c": 10.25}, "sites": [["Ca", "1a", 0, 0, 0], ["Au", "2h", 0.5, 0.5, 0.1293], ["Au", "4i", 0, 0.5, 0.3292], ["Zn", "1b", 0, 0, 0.5]], "relaxed_in": "r²SCAN", "before_relaxation": {"source": "a calculated one from the Alexandria database", "space_group": "P4/mmm", "cell": {"a": 4.003, "c": 10.386}, "sites": [["Ca", "1a", 0, 0, 0], ["Au", "2h", 0.5, 0.5, 0.1286], ["Au", "4i", 0, 0.5, 0.3275], ["Zn", "1b", 0, 0, 0.5]]}}, "notes_on_the_results": {"notes": ["No lower state came from starting with parallel spins."]}, "run_times": {"relaxation_and_ground_state": ["The learned potential PET-MAD, first guess at the structure, which DFT may not use (8 atoms): 12 s on 4 vCPUs (AMD EPYC).", "r²SCAN single point, 5 runs (8 atoms): from 8 s (196 k-points, light settings) to 16 s (588 k-points) on 4 vCPUs (AMD EPYC), summing to 58 s.", "r²SCAN relaxation (8 atoms, 256 k-points, 5 steps): 17 s on 4 vCPUs (AMD EPYC).", "r²SCAN single point with band energies (8 atoms, 294 k-points, bands at 149 k-points): 19 s on 4 vCPUs (AMD EPYC).", "r²SCAN single point with density of states (8 atoms, 150 k-points, 1,200-point k-mesh for the density of states): 22 s on 4 vCPUs (AMD EPYC).", "r²SCAN+SOC single point with density of states (8 atoms, 150 k-points, 1,200-point k-mesh for the density of states): 26 s on 16 vCPUs (AMD EPYC).", "Together these used 15 vCPU-minutes."]}}